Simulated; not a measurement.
{"formula": "C22H4F10N4O2", "space_group": "P-1", "property": "Bader charges", "method": {"name": "r²SCAN+rVV10, with Bader's analysis of the density", "program": "our DFT code", "known_error": "In our tests on over 100 crystals, our DFT code's and VASP's mean charges of an element differed by 0.01 e in the median, and by about 0.3 e at most, in perchlorates, where our DFT code's match a calculation with all the electrons."}, "notes": ["Sites are numbered by element in the order of the structure's list, and are given only where an element's atoms differ by 0.05 e or more.", "A Bader charge is not an oxidation state: in a salt it's usually smaller, and in an alloy it also counts how the atoms share the space.", "Our own script averages the atoms' charges, and gives any maximum of the density on a bond between two like atoms of a non-metal or metalloid to those atoms.", "The remaining notes are on the crystal's structure and ground state.", "In a crystal of molecules, the gap in r²SCAN+rVV10 was typically 35 to 45% narrower than by G₀W₀ in our tests."], "structure": {"cell": {"a": 7.069, "b": 7.516, "c": 8.588, "alpha": 82.39, "beta": 76.43, "gamma": 88.42}, "sites": [["C", "2i", 0.0404, 0.3168, 0.0238], ["C", "2i", 0.0456, 0.6119, 0.1023], ["C", "2i", 0.0853, 0.428, 0.1259], ["C", "2i", 0.0977, 0.7336, 0.2021], ["C", "2i", 0.1951, 0.8223, 0.3949], ["C", "2i", 0.2676, 0.8112, 0.5396], ["C", "2i", 0.2905, 0.9667, 0.6074], ["C", "2i", 0.3263, 0.6496, 0.6157], ["C", "2i", 0.3664, 0.9621, 0.7422], ["C", "2i", 0.4085, 0.644, 0.7474], ["C", "2i", 0.428, 0.8004, 0.8119], ["H", "2i", 0.0704, 0.1744, 0.0412], ["H", "2i", 0.1519, 0.3721, 0.2231], ["O", "2i", 0.1531, 0.6699, 0.3402], ["N", "2i", 0.1053, 0.908, 0.1751], ["N", "2i", 0.1681, 0.9661, 0.2997], ["F", "2i", 0.2424, 0.1269, 0.542], ["F", "2i", 0.3041, 0.4942, 0.5633], ["F", "2i", 0.3841, 0.1134, 0.8017], ["F", "2i", 0.4653, 0.4883, 0.8145], ["F", "2i", 0.5025, 0.7947, 0.9398]], "relaxed_in": "r²SCAN+rVV10", "starting_structure": "a measured one from the Crystallography Open Database"}, "values": {"mean_charges_e": {"C": 0.52, "H": 0.12, "O": -1.12, "N": -0.74, "F": -0.66}, "charges_of_unlike_sites_e": {"C1": -0.01, "C2": 0.01, "C3": -0.01, "C4": 1.14, "C5": 1.18, "C6": 0.1, "C7": 0.63, "C8": 0.63, "C9": 0.67, "C10": 0.66, "C11": 0.68, "H1": 0.15, "H2": 0.08}, "mean_basin_volumes_Å3": {"C": 8.3, "H": 5.8, "O": 14.0, "N": 14.0, "F": 14.6}}, "ground_state": {"method": "r²SCAN+rVV10", "program": "our DFT code", "energy_above_hull_meV_per_atom": 350, "magnetic_order": "none"}, "notes_on_the_results": {"notes": ["The remaining notes are on the crystal's structure and ground state.", "Its volume ends 6% smaller than in the measured structure from which it began. The calculation leaves out thermal and zero-point expansion."]}, "run_times": {"this_property": ["Our DFT code, r²SCAN+rVV10 single point with Bader charges (42 atoms, 96 k-points): 30 s on 16 vCPUs (AMD EPYC)."]}}